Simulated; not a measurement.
{"formula": "Ca3SiO", "space_group": "Imma", "property": "point defect", "of": {"defect": "La on Ca's site", "site": ["Ca", "4e", 0, 0.25, 0.0361]}, "method": {"name": "HSE06 supercell at one k-point, with the atoms held where r²SCAN left them after a search in PBEsol, and corrected for its size", "program": "VASP 6.6.1, with our DFT code for the band gap and the permittivities, and pydefect 0.10.1 for the correction", "known_error": "Twenty donors' levels were 0.13 eV from measured ones on average, but the eight deeper than 0.1 eV were 0.3 off and the worst 1.2."}, "notes": ["Charges from +1 to −1 were calculated, in a supercell of 60 atoms whose images lie 11.5 Å apart. There, at one mean-value k-point, away from Γ, VASP relaxed eight defect structures with PBEsol, and then, with r²SCAN, the best at each charge that the defect held. A relaxation stops, often at its first step in the second functional, once it is predicted to gain under 4 meV more in the first or 8 meV in the second, and that gain is counted. One that runs out of steps may have up to 50 meV left. The size correction (after Kumagai and Oba) uses a static permittivity of 28 to 32 by axis, from our DFT code's perturbation theory with r²SCAN. That functional gives this crystal a direct gap of only 0.30 eV, so the permittivity is a rough one, from a coarse k-mesh that avoids the points of high symmetry. Of two sites it is on the one that is lowest at a charge of +1, by 0.03 eV in PBEsol. Its other charges were started only there, and on another site its levels may differ.", "Only the nearest neighbours are listed, so longer bonds may be left out.", "A shallow level's depth isn't the hybrid's own, since the model takes its mass and permittivity from the study in r²SCAN.", "The remaining notes are on the crystal's structure and ground state.", "A measured crystal that otherwise matches it is reported with a distortion to a lower symmetry, which the calculated one lacks."], "caution": "Some of these results are doubtful; see the notes after them.", "values": {"host_band_gap_eV": 0.59, "stable_charges": [1, 0], "transition_levels": [{"charges": "+1/0", "above_valence_band_eV": 0.59, "below_conduction_band_eV": 0.0, "kind": "shallow donor"}]}, "structure": {"cell": {"a": 6.636, "b": 9.387, "c": 6.659}, "sites": [["Ca", "4e", 0, 0.25, 0.0361], ["Ca", "8g", 0.25, 0.5184, 0.25], ["Si", "4e", 0, 0.25, 0.501], ["O", "4a", 0, 0, 0]], "relaxed_in": "r²SCAN", "starting_structure": "a calculated one from the Materials Project"}, "ground_state": {"method": "r²SCAN", "program": "our DFT code", "energy_above_hull_meV_per_atom": 0, "magnetic_order": "none"}, "notes_on_the_results": {"notes": ["VASP then ran HSE06 on two of the defect's structures and on the perfect cell, with the atoms held. Those are the states that were stable in r²SCAN or might become so, and the hybrid hasn't tested any other charge. The valence-band top is the perfect cell's highest level, moved by r²SCAN's step from its k-point to the true top, and the gap of 0.6 eV is HSE06's by our DFT code.", "As the Fermi level rises through the gap, the defect's charge goes from +1 to 0. (+1/0) is shallow: no deeper state of its electron was found, and a hydrogen-like model with a calculated band mass of 0.17 free-electron masses binds it by under 0.01 eV. No negative state was found to be stable in the gap.", "Counting from the valence-band top, the study from r²SCAN's energies, in the same gap, has (+1/0) shallow, under 0.01 eV from the conduction-band bottom by a hydrogen-like model.", "At a charge of +1, it has 2 O at 2.41 Å and 3 Si at 3.08 to 3.29 Å, where Ca had 2 O at 2.36 Å and 3 Si at 3.10 to 3.33 Å.", "In HSE06 some of the charge is in a band at a charge of 0, so that state is left out.", "Where La has a partly filled d or f shell, its levels are less sure, since its structures and spins are r²SCAN's, and a hybrid too can misplace such a shell. At a charge of −1 the extra electrons spread widely from each of the search's usual starting structures that settled in PBEsol, whose conduction band lies too low. So three distorted starting structures were relaxed again at a k-point where that band lies 0.37 eV higher. None gave a settled structure with those electrons localised in the gap. A DX centre isn't ruled out.", "These further numbers aren't settled. A state at a charge of 0 isn't counted, since some of the charge is in a band. If it is counted, then by HSE06's own states, at +1 and 0, (+1/0) lies 0.30 eV inside the conduction band. The energy of so spread an electron depends on the cell. At its one k-point, the perfect crystal's lowest empty level lies 0.50 eV above the conduction-band bottom, and the electron gains up to 0.11 eV by exchange with itself.", "The remaining notes are on the crystal's structure and ground state.", "In r²SCAN, a gap as narrow as this crystal's is often half the real one, or less."]}, "run_times": {"this_property": ["Our DFT code, r²SCAN single point (10 atoms, 48 k-points): 4 s on 4 vCPUs (AMD EPYC).", "Our DFT code, HSE06 single point (10 atoms, 4×4×4 k-mesh): 19 s on 16 vCPUs (AMD EPYC).", "Our DFT code, r²SCAN single point with band energies (10 atoms, 108 k-points, bands at 4 k-points): 10 s on 4 vCPUs (AMD EPYC).", "Our DFT code, r²SCAN DFPT permittivity and Born charges with their ground state (10 atoms, 48 k-points): 64 s on 16 vCPUs (AMD EPYC).", "Our DFT code, r²SCAN DFPT Γ-point phonons with their ground state (10 atoms, 48 k-points): 5.3 min on 16 vCPUs (AMD EPYC).", "pydefect, finite-size charge corrections, 8 runs: 1 to 2 s each on 4 vCPUs (AMD EPYC), summing to 14 s.", "Its runs, timed or not, include those on the perfect crystal, and the semilocal search for the defect's structures."]}}